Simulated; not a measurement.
{"formula": "Ni2Si", "space_group": "Pnma", "property": "relaxed structure and ground state", "method": {"name": "PBE", "program": "dft", "in_general": "The crystal is relaxed with density functional theory in a plane-wave PAW code, using PBE, a GGA functional, with spin. DFT starts from a learned potential's guess (PET-MAD or PET-OMat) where that lies near the starting structure, and from the starting structure too where the guess goes far. A few collinear magnetic orders are tried wherever a moment survives, and the relaxation keeps the starting symmetry unless such an order lowers it. All this is at 0 K, for perfectly ordered crystals, without zero-point energy, spin–orbit coupling, a Hubbard U or long-range dispersion forces."}, "values": {"volume_Å3_per_atom": 11.04, "density_g_per_cm3": 7.29, "formation_energy_eV_per_atom": -0.547, "band_gap_eV": 0.0, "magnetic_order": "none"}, "structure": {"cell": {"a": 5.019, "b": 3.733, "c": 7.074}, "sites": [["Ni", "4c", 0.0405, 0.25, 0.2041], ["Ni", "4c", 0.1697, 0.25, 0.5603], ["Si", "4c", 0.2129, 0.25, 0.8854]], "relaxed_in": "PBE", "starting_structure": "a measured one from the Crystallography Open Database", "before_relaxation": {"space_group": "Pnma", "cell": {"a": 4.99, "b": 3.72, "c": 7.06}, "sites": [["Ni", "4c", 0.042, 0.25, 0.203], ["Ni", "4c", 0.175, 0.25, 0.563], ["Si", "4c", 0.237, 0.25, 0.886]]}}, "measured": ["Measured at an unlisted temperature: a = 4.990 Å, b = 3.720 Å and c = 7.060 Å (Toman, Acta Crystallographica 5, 329, 1952; COD 2310985). The relaxed volume is 1.1% larger. In the measured cell, the relaxed fractional coordinates put every atom within 0.12 Å of its measured place."], "notes_on_the_results": {"notes": ["Relaxed Ni₂Si: space group Pnma, 12 atoms in the primitive cell, 11.04 Å³ per atom, 7.29 g/cm³", "Neighbours: Ni1 has 5 Si (2 at 2.35, 1 at 2.41 and 2 at 2.58 Å) and 8 Ni at 2.58 to 2.72 Å. Ni2 has 5 Si (1 at 2.31, 3 at 2.32 and 1 at 2.75 Å) and 8 Ni at 2.58 to 2.72 Å. Si has 10 Ni at 2.31 to 2.75 Å. The shortest Si–Si distance is 3.16 Å.", "Formation energy: −0.547 eV per atom, from ferromagnetic fcc Ni (space group Fm-3m) and Si (space group Fd-3m).", "Magnetism: no moments. No lower state came from starting with parallel spins.", "Band gap (PBE): none, so it is a metal. The density of states at the Fermi level, averaged over about 0.1 eV, is 0.51 per eV per atom."]}, "run_times": {"this_calculation": ["PBE single point, 5 runs (12 atoms): from 5 s (240 k-points, light settings) to 31 s (240 k-points, spin-polarised, light settings) on 4 vCPUs, summing to 89 s.", "PBE relaxation (12 atoms, 288 k-points, 8 steps): 20 s on 16 vCPUs (AMD EPYC).", "PBE single point with band energies (12 atoms, 336 k-points, bands at 294 k-points): 8 s on 16 vCPUs (AMD EPYC).", "Together these used 13 vCPU-minutes."]}}